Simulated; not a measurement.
{"formula": "LiAgSnBr4", "space_group": "Imma", "property": "orbital make-up of the electronic states", "method": {"name": "r²SCAN+rVV10, with Löwdin's projections of the states", "program": "our DFT code", "known_error": "In our tests on 61 crystals, our DFT code and VASP agreed within 0.05 eV on a centre and 1 point on a share nine times in ten, but another choice of orbitals often changes a share by 10 to 60% of itself, and typically moves a centre by 0.1 eV, or by 0.3 for an early metal's d and 0.7 for a metal's p."}, "notes": ["Our DFT code projects the states on free atoms' orbitals, made orthogonal by Löwdin's method, and our own script averages over energy, so counts and shares are approximate.", "A shell's centre is the mean energy of the middle 80% of its filled states, over all its element's atoms, and its marks are the means around their 10% and 90% points. Its count includes its share of the bonds, so a formally empty shell has one too.", "Energies are from the valence-band top, and states are counted down to −12 eV, or −17 for Sn 5s, Sn 5p and Br 4p. A shell may have gaps between its marks, so its centre is a mean and needn't be a level. Weight in a distant band can pull a mark far out, and the centre too.", "The shares of the highest filled and the lowest empty state are means over any states that are degenerate with them. Those within 0.3 eV can differ, since a flatter band nearby can outweigh that state.", "The rest of the states lies in shells that aren't named, such as most elements' outer s, or in no orbital, as between the atoms. Most metals' empty p shells aren't projected on, so their neighbours' counts and shares take in part of that weight.", "These states are calculated without spin–orbit coupling, which would split Br 4p and Sn 5p.", "The remaining notes are on the crystal's structure and ground state.", "r²SCAN+rVV10 puts Cu's and Ag's filled d levels too high, so such a compound's gap is typically 1 to 2 eV too narrow, and can close."], "structure": {"cell": {"a": 8.159, "b": 8.388, "c": 11.728}, "sites": [["Li", "4e", 0, 0.25, 0.6421], ["Ag", "4c", 0.25, 0.25, 0.25], ["Sn", "4a", 0, 0, 0], ["Br", "8h", 0, 0.0121, 0.2521], ["Br", "8i", 0.2405, 0.25, 0.501]], "relaxed_in": "r²SCAN+rVV10", "starting_structure": "a calculated one from the Alexandria database"}, "values": {"filled_shells": {"Ag 4d": {"electrons_per_atom": 9.9, "centre_eV": -2.12, "lower_mark_eV": -3.4, "upper_mark_eV": -0.6}, "Sn 5s": {"electrons_per_atom": 2.0, "centre_eV": -4.96, "lower_mark_eV": -7.0, "upper_mark_eV": -0.2}, "Sn 5p": {"electrons_per_atom": 1.4, "centre_eV": null, "lower_mark_eV": null, "upper_mark_eV": -2.3}, "Br 4p": {"electrons_per_atom": 5.5, "centre_eV": -2.5, "lower_mark_eV": -3.9, "upper_mark_eV": -0.6}}, "shares_within_0.3_eV_of_the_valence_band_top_percent": {"Br 4p": 67, "Sn 5s": 20, "Ag 4d": 12, "the rest": 1}, "shares_within_0.3_eV_of_the_conduction_band_bottom_percent": {"Sn 5p": 69, "Br 4p": 13, "the rest": 18}, "shares_of_the_highest_filled_state_percent": {"Br 4p": 71, "Sn 5s": 25, "Ag 4d": 3, "the rest": 1}, "shares_of_the_lowest_empty_state_percent": {"Sn 5p": 72, "Br 4p": 7, "the rest": 20}}, "ground_state": {"method": "r²SCAN+rVV10", "program": "our DFT code", "energy_above_hull_meV_per_atom": 45, "magnetic_order": "none"}, "notes_on_the_results": {"notes": ["Part of Sn 5p lies far down, among the s bands, which pull its lower mark down to −14.4 eV, and can pull its centre too, which comes out at −4.44 eV, so neither is given as a value."]}, "run_times": {"this_property": ["Our DFT code, r²SCAN+rVV10 single point with density of states (14 atoms, 5×5×5 k-mesh, 10×10×10 k-mesh for the density of states): 48 s on 16 vCPUs (Intel Xeon)."]}}